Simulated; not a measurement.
{"formula": "Bi2ScInO6", "space_group": "R3", "property": "band gap", "method": {"name": "HSE06, without phonons or spin–orbit coupling, but for the values that name the coupling", "program": "dft", "known_error": "In our tests on 56 compounds of Tl, Pb or Bi, HSE06 without spin–orbit coupling missed the measured gap by 0.5 eV on average, and was usually too wide."}, "notes": ["The change that spin–orbit coupling makes to the gap is from HSE06 made self-consistent with it.", "In our tests on 16 gaps under 4 eV, HSE06 with the coupling was 0.2 eV narrower than measured on average, and it can be 1 eV narrower in an ionic crystal.", "Coordinates of k are in the reciprocal axes of the conventional cell."], "structure": {"cell": {"a": 5.806, "c": 14.532}, "sites": [["Bi", "3a", 0, 0, 0], ["Bi", "3a", 0, 0, 0.4999], ["Sc", "3a", 0, 0, 0.2148], ["In", "3a", 0, 0, 0.7156], ["O", "9b", 0.0962, 0.3575, 0.2755], ["O", "9b", 0.0968, 0.7286, 0.777]], "relaxed_in": "r²SCAN", "starting_structure": "a calculated one from the Alexandria database"}, "values": {"band_gap_eV": 4.16, "gap_type": "indirect", "valence_top_at": "zone-boundary point k = (0, 0, 1.5)", "conduction_bottom_at": "zone-boundary point k = (0, 0.5, 1)", "least_direct_gap_eV": 4.4, "least_direct_gap_at": "zone-boundary point k = (0, 0.5, 1)", "band_gap_with_spin_orbit_eV": 3.75, "least_direct_gap_with_spin_orbit_eV": 3.95}, "ground_state": {"method": "r²SCAN", "program": "dft", "energy_above_hull_meV_per_atom": 31, "band_gap_eV": 3.42, "band_gap_with_spin_orbit_eV": 3.03, "magnetic_order": "none"}, "run_times": {"this_property": ["HSE06 single point with band energies, 2 runs (10 atoms): 13 s (3×3×3 k-mesh, bands at 4 k-points) and 23 s (50 k-points, bands at 3 k-points) on 16 vCPUs (AMD EPYC).", "HSE06+SOC single point with band energies (10 atoms, 3×3×3 k-mesh, bands at 4 k-points): 1.9 min on 16 vCPUs (AMD EPYC).", "Together these used 41 vCPU-minutes."]}}